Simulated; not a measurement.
{"formula": "Na2Lu(CO3)(PO4)", "space_group": "P2_1/m", "property": "spin–orbit splittings at the band edges", "method": {"name": "r²SCAN with spin–orbit coupling", "program": "dft", "known_error": "In our tests on 11 semiconductors with no atom heavier than tellurium, r²SCAN's split-off energies were typically 5% under the measured ones (in Carrier and Wei, arXiv:cond-mat/0403409), while its gaps are usually too narrow, and its spin splittings have had only one test against measurement (Sakano et al., arXiv:1205.3005)."}, "notes": ["The bands, and so the gap, were made self-consistent with spin–orbit coupling, with no atom moved.", "The crystal has an inversion, which with time reversal keeps every level twofold, so no band's spins are split.", "r²SCAN puts lutetium's filled 4f level too high, so it may form the valence top here or mix into it, where a real crystal's doesn't.", "Coordinates of k are in the reciprocal axes of the conventional cell.", "The remaining notes are on the crystal's structure and ground state.", "The gap in r²SCAN is typically 20 to 30% too narrow, by our tests."], "values": {"r²SCAN_gap_without_the_coupling_eV": 5.14, "r²SCAN_gap_with_the_coupling_eV": 5.13, "valence_top_at": "zone-boundary point k = (0, 0, 0.5)", "conduction_bottom_at": "Γ", "valence_spin_splitting_meV": 0, "valence_spin_splitting_coefficient_α_eV_Å": 0, "conduction_spin_splitting_meV": 0, "conduction_spin_splitting_coefficient_α_eV_Å": 0}, "structure": {"cell": {"a": 5.09, "b": 6.862, "c": 9.248, "beta": 90.71}, "sites": [["Na", "4f", 0.2416, 0.008, 0.2124], ["Lu", "2e", 0.217, 0.25, 0.6298], ["C", "2e", 0.2634, 0.25, 0.9189], ["P", "2e", 0.6994, 0.25, 0.4177], ["O", "2e", 0.034, 0.25, 0.8555], ["O", "2e", 0.2957, 0.25, 0.0529], ["O", "2e", 0.3949, 0.25, 0.4107], ["O", "2e", 0.4615, 0.25, 0.8291], ["O", "2e", 0.78, 0.25, 0.5808], ["O", "4f", 0.1924, 0.5665, 0.6543]], "relaxed_in": "r²SCAN", "starting_structure": "a calculated one from the Materials Project"}, "ground_state": {"method": "r²SCAN", "program": "dft", "energy_above_hull_meV_per_atom": 40, "magnetic_order": "none"}, "notes_on_the_results": {"notes": ["Without the coupling, neither edge is a threefold level that lies clear of the other bands, so no split-off energy is given."]}, "run_times": {"this_property": ["r²SCAN+SOC single point with band energies (24 atoms, 36 k-points, with a search for the band edges over many further k-points): 31 s on 16 vCPUs (Intel Xeon)."]}}